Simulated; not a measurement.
{"formula": "La3Zn4Ge4", "space_group": "C2/m", "property": "plasma frequency and Fermi velocity", "method": {"name": "r²SCAN", "program": "The DFT code and BoltzTraP2 26.3.1", "known_error": "In our tests on 28 metals, its plasma frequencies missed the measured ones by 13% in the median and were mostly too high, most of all in the magnets Fe and FeSn, at 1.7 and 2.6 times the measured."}, "notes": ["BoltzTraP2 interpolated the bands from 704 irreducible k-points. The sums over the Fermi surface are at 300 K, without spin–orbit coupling. The plasma frequency is Drude's, unscreened. All electrons are taken to have one mean free path λ, which isn't calculated. Correlations that make electrons heavier are left out."], "values": {"plasma_frequency_eV": 2.82, "rms_fermi_velocity_1e5_m_per_s": 4.93, "resistivity_times_mean_free_path_1e-16_ohm_m2": 32.4, "lowest_plasma_frequency_eV": 2.17, "highest_plasma_frequency_eV": 3.43, "resistivity_times_mean_free_path_along_best_axis_1e-16_ohm_m2": 22.8, "resistivity_times_mean_free_path_along_worst_axis_1e-16_ohm_m2": 48.3}, "structure": {"cell": {"a": 15.671, "b": 4.309, "c": 7.301, "beta": 106.37}, "sites": [["La", "2a", 0, 0, 0], ["La", "4i", 0.1408, 0, 0.584], ["Zn", "4i", 0.3434, 0, 0.065], ["Zn", "4i", 0.3547, 0, 0.7249], ["Ge", "4i", 0.2072, 0, 0.1822], ["Ge", "4i", 0.496, 0, 0.3222]], "relaxed_in": "r²SCAN", "starting_structure": "a calculated one from the Alexandria database"}, "ground_state": {"method": "r²SCAN", "program": "dft", "energy_above_hull_meV_per_atom": 27, "magnetic_order": "none"}, "notes_on_the_results": {"notes": ["The plasma frequency is 3.43 eV at 4° from c, 2.70 along b and 2.17 at 4° from the normal to the bc plane, with a root mean square of 2.82. On their own k-mesh, these sums have 0.27 states per eV and atom at the Fermi level.", "The resistivity times λ is 22.8 × 10⁻¹⁶ Ω m² at 3° from c, 35.7 along b and 48.3 at 3° from the normal to the bc plane, with a harmonic mean of 32.4.", "The remaining notes are on the crystal's structure and ground state.", "The crystal lies 27 meV per atom above another structure of this formula, one from OQMD in space group Immm."]}, "run_times": {"this_property": ["r²SCAN single point with band energies, 5 runs (11 atoms, 200 k-points): from 13 s (bands at 262 k-points) to 26 s (bands at 704 k-points) on 16 vCPUs (AMD EPYC), summing to 93 s.", "BoltzTraP2, band interpolation and Boltzmann transport, 3 runs (11 atoms, 5 bands): from 2 s (104 irreducible k-points) to 4 s (704 irreducible k-points) on 4 vCPUs (AMD EPYC), summing to 9 s.", "Together these used 25 vCPU-minutes."]}}